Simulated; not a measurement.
{"formula": "Mg14ZnCrO16", "space_group": "Pmmm", "property": "band gap and magnetic moments under pressure", "method": {"name": "r²SCAN+U (U = 1 eV on Cr), from cells of slightly less and more volume with the shape and atoms relaxed, at 0 K", "program": "dft", "known_error": "In our tests of r²SCAN on nine mostly stiff crystals without moments, the gap's dE/d ln V was on average 1.0 eV from the measured one and its dE/dP 7 meV per GPa, though a soft crystal's error per GPa can be many times that, and those tests say nothing of a magnet's slopes."}, "notes": ["The remaining notes are on the crystal's structure and ground state.", "In our tests on oxides, the gap in r²SCAN with a U missed measured ones by 0.5 eV on average, and was about as often too wide as too narrow.", "r²SCAN+U can choose the wrong magnetic order, or give one to a crystal that really has none."], "caution": "The crystal's structure or ground state is in some doubt; see the notes after the results.", "structure": {"cell": {"a": 4.216, "b": 8.398, "c": 8.52}, "sites": [["Mg", "1a", 0, 0, 0], ["Mg", "1c", 0, 0, 0.5], ["Mg", "2o", 0.5, 0.2499, 0], ["Mg", "2p", 0.5, 0.25, 0.5], ["Mg", "2s", 0.5, 0, 0.2497], ["Mg", "2t", 0.5, 0.5, 0.2459], ["Mg", "4u", 0, 0.2507, 0.2472], ["Zn", "1e", 0, 0.5, 0], ["Cr", "1g", 0, 0.5, 0.5], ["O", "1b", 0.5, 0, 0], ["O", "1d", 0.5, 0, 0.5], ["O", "1f", 0.5, 0.5, 0], ["O", "1h", 0.5, 0.5, 0.5], ["O", "2m", 0, 0.2424, 0], ["O", "2n", 0, 0.2516, 0.5], ["O", "2q", 0, 0, 0.2523], ["O", "2r", 0, 0.5, 0.2383], ["O", "4v", 0.5, 0.2505, 0.2505]], "relaxed_in": "r²SCAN+U (U = 1 eV on Cr)", "starting_structure": "a calculated one from the Materials Project"}, "values": {"gap_slope_with_pressure_meV_per_GPa": -7.2, "gap_slope_with_log_volume_eV": 1.2, "least_direct_gap_slope_with_log_volume_eV": null, "log_moment_slope_with_log_volume": 0.05, "hydrostatic_bulk_modulus_GPa": 167}, "ground_state": {"method": "r²SCAN+U", "program": "dft", "energy_above_hull_meV_per_atom": 55, "band_gap_eV": 0.57, "magnetic_order": "ferromagnetic", "kind_of_order_is_decided_in_this_method": false}, "notes_on_the_results": {"notes": ["With 2% less and more volume (steps of 0.02 in ln V), and the shape and atoms relaxed, in the same magnetic order, the pressure changes by +3.49 and −3.21 GPa, which is a bulk modulus of 167 GPa. Each 1% of volume changes a by 0.32%, b by 0.32% and c by 0.36%.", "The r²SCAN+U gap changes by −26 meV when squeezed and by +23 meV when stretched, so dE/d ln V is 1.20 eV and dE/dP is −7.2 meV per GPa.", "The least direct gap is given no slope, since the cell folds the bands of a smaller one.", "The integral of the spin density's size, which is 0.13 μB per atom, changes by −0.10% when squeezed and by +0.10% when stretched, so d ln m/d ln V is 0.05. The net moment doesn't change.", "The remaining notes are on the crystal's structure and ground state.", "The magnetic order is undecided, since the lowest states are too close to rank with confidence.", "The gap depends on the order: in r²SCAN+U and on the same k-points, another state, with opposed spins and no net moment, has a gap that is 0.15 eV wider."]}, "run_times": {"this_property": ["r²SCAN+U relaxation in a fixed cell, 6 runs (32 atoms, 160 k-points, spin-polarised): from 34 s (2 steps) to 68 s (4 steps) on 16 vCPUs, summing to 5.1 min.", "r²SCAN+U single point with band energies, 3 runs (32 atoms, 160 k-points, bands at 53 k-points, spin-polarised): 27 to 35 s each on 16 vCPUs (AMD EPYC), summing to 93 s.", "Together these used 1.8 vCPU-hours."]}}